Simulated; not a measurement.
{"formula": "Ba2TeS", "space_group": "R-3m", "property": "lattice thermal conductivity", "of": {"temperature_K": 300}, "method": {"name": "the phonons' Boltzmann equation with three-phonon, four-phonon and isotope scattering, and wave-like tunnelling between branches, on forces from r²SCAN+rVV10", "program": "The DFT code, phono3py 4.13 and FourPhonon 1.3, with our own scripts for the force constants", "known_error": "In our test of r²SCAN near 300 K on 44 crystals that are bonded in three dimensions, it lay typically 13% above single crystals' measured values and 50% above polycrystals', and one in ten was off by a factor of 2."}, "notes": ["Te and S are ordered here on sites with like surroundings, over which a real sample may mix them at random. The conductivity is the ordered model's. Scattering by disorder is left out, so the disordered alloy's may be several times lower, above all where it mixes unlike masses.", "The conductivity is a mean over directions, for the perfect lattice as it is at 0 K, whether or not that survives to this temperature.", "The force constants were fitted to the forces in 108 randomly displaced supercells, with Born charges found by perturbation theory with r²SCAN.", "The strongest bonds set the cubic forces' share, which says little of a loosely held atom.", "The carriers' medians are weighted by the heat that each mode carries, and that of the free path needn't be the product of the other two. These medians follow whichever modes still carry the heat, so more scattering can raise them.", "Branches are counted from the lowest at each wavevector.", "The phonons' mesh has 3,249 wavevectors, and a listed mode's share of the heat is that of all its equivalent wavevectors together. The modes nearest Γ also stand for the longer waves that the mesh misses, so their shares, and those of the lowest frequencies, depend on the mesh.", "Tunnelling between branches is in the conductivity, and is left out of the shares of the heat and of the medians.", "Wavevectors q are in the reciprocal axes of the conventional cell.", "The values leave out spin–orbit coupling.", "The remaining notes are on the crystal's structure and ground state.", "The gap in r²SCAN+rVV10 is typically 20 to 30% too narrow, by our tests.", "With spin–orbit coupling a gap in r²SCAN+rVV10 is usually too narrow, so it needn't be nearer the real one than the gap without."], "structure": {"cell": {"a": 4.724, "c": 23.318}, "sites": [["Ba", "6c", 0, 0, 0.2423], ["Te", "3a", 0, 0, 0], ["S", "3b", 0, 0, 0.5]], "relaxed_in": "r²SCAN+rVV10", "starting_structure": "a calculated one from the Alexandria database"}, "values": {"conductivity_W_per_m_K": 3.5, "conductivity_by_axis_W_per_m_K": {"a": 3.3, "b": 3.3, "c": 4.0}, "isotopically_pure_conductivity_W_per_m_K": 3.5, "conductivity_in_100_nm_grains_W_per_m_K": 2.5, "conductivity_by_axis_within_one_100_nm_grain_W_per_m_K": {"a": 2.4, "b": 2.4, "c": 2.7}, "frequency_below_which_heat_is_carried_in_100_nm_grains_cm-1": {"50%": 53, "90%": 92}, "percent_of_heat_by_the_lowest_three_branches_in_100_nm_grains": 72, "lattice_thermal_diffusivity_mm2_per_s": 3.2, "isochoric_heat_capacity_MJ_per_m3_K": 1.08, "heat_carriers": {"median_free_path_nm": 25, "median_speed_km_per_s": 1.7, "median_lifetime_ps": 14, "percent_of_heat_capacity_that_carries_half_the_heat": 3.7}, "frequency_below_which_heat_is_carried_cm-1": {"50%": 45, "90%": 86}, "percent_of_heat_by_frequency_cm-1": {"0 to 20": 17, "20 to 30": 14, "30 to 40": 13, "40 to 50": 13, "50 to 60": 15, "60 to 70": 8, "70 to 80": 7, "80 to 90": 6, "90 to 100": 3, "over 100": 5}, "percent_of_heat_by_branch": {"1": 33, "2": 23, "3": 22, "4": 5, "5": 9, "6": 2, "7 to 12": 5}, "modes_that_carry_the_most_heat": [{"branch": 3, "at": "q = (0, 0, 1/3)", "equivalent_wavevectors": 2, "frequency_cm-1": 16, "speed_km_per_s": 3.4, "lifetime_ps": 180, "percent_of_heat": 2.3}, {"branch": 1, "at": "q = (1/19, 1/19, 0)", "equivalent_wavevectors": 6, "frequency_cm-1": 13, "speed_km_per_s": 1.7, "lifetime_ps": 360, "percent_of_heat": 2.2}, {"branch": 3, "at": "q = (1/19, 0, 0)", "equivalent_wavevectors": 6, "frequency_cm-1": 16, "speed_km_per_s": 3.9, "lifetime_ps": 45, "percent_of_heat": 1.8}, {"branch": 2, "at": "q = (1/19, 0, 1/3)", "equivalent_wavevectors": 6, "frequency_cm-1": 12, "speed_km_per_s": 2.0, "lifetime_ps": 170, "percent_of_heat": 1.7}, {"branch": 1, "at": "q = (0, 1/19, 1/3)", "equivalent_wavevectors": 6, "frequency_cm-1": 11, "speed_km_per_s": 1.9, "lifetime_ps": 190, "percent_of_heat": 1.7}, {"branch": 1, "at": "q = (1/19, 1/19, 2/3)", "equivalent_wavevectors": 12, "frequency_cm-1": 21, "speed_km_per_s": 1.7, "lifetime_ps": 170, "percent_of_heat": 1.6}, {"branch": 1, "at": "q = (1/19, 0, 1/3)", "equivalent_wavevectors": 6, "frequency_cm-1": 12, "speed_km_per_s": 1.9, "lifetime_ps": 150, "percent_of_heat": 1.3}, {"branch": 3, "at": "q = (0, 1/19, 1/3)", "equivalent_wavevectors": 6, "frequency_cm-1": 24, "speed_km_per_s": 3.6, "lifetime_ps": 33, "percent_of_heat": 1.1}], "heat_capacity_weighted_anharmonic_linewidth_percent_of_frequency": 1.9, "cubic_forces_at_classical_thermal_displacements_percent_of_harmonic": 20, "four_phonon_percent_of_heat_carrying_phonons_scattering": 9, "tunnelling_percent_of_conductivity": 2}, "ground_state": {"method": "r²SCAN+rVV10", "program": "dft", "energy_above_hull_meV_per_atom": 31, "magnetic_order": "none"}, "notes_on_the_results": {"notes": ["The conductivity would be 11% higher without four-phonon scattering, and 3% lower in the relaxation-time approximation.", "Our own correction for the longest sound waves, which phono3py's mesh samples poorly, gives 6% of the conductivity.", "The grains' walls are taken to scatter every phonon. The conductivity in grains includes 0.08 W/(m K) of tunnelling, which was calculated again with the walls' scattering added to the modes' widths. The values by axis within one grain include tunnelling.", "By the fitted force constants, the lowest optical mode at Γ is 73 cm⁻¹, moving the atoms mostly perpendicular to c, with 100% of its kinetic energy on Ba; and the lowest mode of the waves that double the cell, at q = (0, 0, 3/2), is 46 cm⁻¹, moving the atoms mostly perpendicular to c, with 59% of its kinetic energy on Ba and 41% on Te. A mode can be low because its atoms are heavy, so these shares needn't show which atom is held most loosely.", "A separate calculation of its harmonic spectrum, by frozen waves, found no imaginary mode at its own wavevectors."]}, "run_times": {"this_property": ["Drawing of randomly displaced supercells: 1 s on 4 vCPUs (AMD EPYC).", "r²SCAN+rVV10 single point, 68 runs: from 12 s (16 atoms, 2×2×2 k-mesh) to 70 s (24 atoms, 2×2×2 k-mesh) on 4 vCPUs (Intel Xeon), summing to 32 min.", "r²SCAN+rVV10 single point, 44 runs: from 6 s (28 atoms, 2×2×2 k-mesh) to 60 s (32 atoms, 2×2×2 k-mesh) on 16 vCPUs (Intel Xeon), summing to 12 min.", "r²SCAN DFPT permittivity and Born charges with their ground state (4 atoms, 108 k-points, further k-points of its own for the field's response): 45 s on 4 vCPUs (Intel Xeon).", "phono3py and FourPhonon, phonon Boltzmann transport with three-phonon scattering and randomly sampled four-phonon processes, after a fit of force constants to given forces (4 atoms, 3,249 three-phonon q-points): 2.5 min on 16 vCPUs (AMD EPYC).", "Together these used 6.2 vCPU-hours."]}}